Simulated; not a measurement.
{"formula": "Ba4SrPt", "space_group": "Cmcm", "property": "relaxed structure and formation energy", "method": {"name": "r²SCAN", "program": "our DFT code", "known_error": "On alloys and other crystals with few anions or none in our tests, it missed measured formation enthalpies by 0.05 eV per atom and volumes by 1.5% on average. Its competing phases and elements may have used any of our builds. Put on one zero, their energies agreed within 0.13 meV per atom in nine of ten, but about one magnetic run in fifty ended in another state."}, "notes": ["A learned potential took the relaxation's first steps, and DFT finished it. No distortion of lower symmetry was looked for, except any that an order of spins or orbitals brings, so the crystal may be unstable against one.", "The values with spin–orbit coupling rest on a further run, with no atom moved and the spins started along c. All the others leave it out. In our tests on six compounds, our DFT code and VASP differed by 0.01 eV per atom on average in the coupling's effect on the formation energy.", "The hull is built from a list of measured and predicted phases of these elements, in the same method. Most of those were relaxed by a learned potential and then loosely by DFT, which in a few left the potential's cell as it was.", "In our tests the cohesive energies of 22 transition metals missed by 0.4 eV per atom on average, and a compound carries its elements' errors in proportion.", "The states at the Fermi level are averaged over about 0.1 eV.", "A label such as Ba1 counts that element's sites, in the structure's order.", "The formation energy is relative to bcc Ba, fcc Sr (ferromagnetic in r²SCAN, unlike the real metal; the moments lower that metal by about 8 meV per Sr atom) and fcc Pt.", "Our list of phases has no other structure of this formula, so none was compared.", "r²SCAN can give a metal moments that are too large, or that the real one lacks, and can choose the wrong order."], "caution": "Some of these results are doubtful; see the notes after them.", "structure": {"cell": {"a": 6.557, "b": 22.405, "c": 8.961}, "sites": [["Ba", "4a", 0, 0, 0], ["Ba", "4c", 0, 0.3992, 0.25], ["Ba", "8f", 0, 0.1941, 0.5087], ["Sr", "4c", 0, 0.6121, 0.25], ["Pt", "4c", 0, 0.9023, 0.25]], "relaxed_in": "r²SCAN", "before_relaxation": {"source": "a calculated one from the Alexandria database", "space_group": "Cmcm", "cell": {"a": 6.534, "b": 22.543, "c": 8.94}, "sites": [["Ba", "4a", 0, 0, 0], ["Ba", "4c", 0, 0.3977, 0.25], ["Ba", "8f", 0, 0.1932, 0.5033], ["Sr", "4c", 0, 0.609, 0.25], ["Pt", "4c", 0, 0.9013, 0.25]]}}, "values": {"formation_energy_eV_per_atom": -0.36, "energy_above_hull_meV_per_atom": 35, "cohesive_energy_eV_per_atom": 2.96, "band_gap_eV": 0.0, "states_at_fermi_level_per_eV_per_atom": 0.72, "unenhanced_sommerfeld_coefficient_mJ_per_K2_per_mol_of_atoms": 1.7, "density_g_per_cm3": 4.2, "volume_Å3_per_atom": 54.85, "magnetic_order": "ferromagnetic", "kind_of_order_is_decided_in_this_method": false, "net_moment_μB_per_formula_unit": 0.23, "formation_energy_with_spin_orbit_eV_per_atom": -0.336, "band_gap_with_spin_orbit_eV": 0.0, "states_at_fermi_level_with_spin_orbit_per_eV_per_atom": 0.72, "dimensions_of_bonding": 3, "is_polar": false, "nearest_neighbours_Å": {"Ba–Pt": 3.06, "Ba–Sr": 4.42}, "neighbours": {"Ba1": "2 Pt at 3.13 Å (180° apart), 8 Ba (2 at 4.35, 2 at 4.48 and 4 at 4.57 Å) and 4 Sr at 4.70 Å", "Ba2": "2 Pt at 3.28 Å (178° apart), 8 Ba (4 at 4.45 and 4 at 4.57 Å) and 3 Sr (2 at 4.49 and 1 at 4.77 Å)", "Ba3": "1 Pt at 3.06 Å, 7 Ba at 4.13 to 4.64 Å and 3 Sr (2 at 4.42 and 1 at 4.85 Å)", "Sr": "13 Ba at 4.42 to 4.85 Å", "Pt": "6 Ba (2 at 3.06, 2 at 3.13 and 2 at 3.28 Å) [octahedron]"}, "lowest_mixture_of_other_formulas": [{"formula": "Ba3Pt", "space_group": "R-3", "share_of_atoms": 0.579, "formation_energy_eV_per_atom": -0.579, "structure_is_from": "our own calculations"}, {"formula": "Ba13Sr2", "space_group": "P-1", "share_of_atoms": 0.268, "formation_energy_eV_per_atom": -0.022, "structure_is_from": "Alexandria"}, {"formula": "Sr6Pt", "space_group": "Pnma", "share_of_atoms": 0.153, "formation_energy_eV_per_atom": -0.349, "structure_is_from": "Alexandria"}], "energy_above_that_mixture_meV_per_atom": 35}, "notes_on_the_results": {"notes": ["In a separate calculation of its elastic constants at 0 K, a strain lowered the structure's energy, so it came out mechanically unstable. These values are for it undistorted.", "The magnetic order is undecided, since no order with opposed spins was tried."]}, "run_times": {"relaxation_and_ground_state": ["The learned potential PET-MAD, first guess at the structure, which DFT may not use (12 atoms): 6 s on 4 vCPUs (AMD EPYC).", "Our DFT code, r²SCAN single point, 4 runs (12 atoms): from 21 s (48 k-points, light settings) to 91 s (20 k-points, spin-polarised) on 4 vCPUs (Intel Xeon), summing to 4.0 min.", "Our DFT code, r²SCAN relaxation, 4 runs (12 atoms): from 30 s (160 k-points, 2 steps) to 2.9 min (72 k-points, spin-polarised, 8 steps) on 16 vCPUs (Intel Xeon), summing to 5.8 min.", "Our DFT code, r²SCAN single point with band energies (12 atoms, 160 k-points, bands at 82 k-points, spin-polarised): 3.0 min on 16 vCPUs (Intel Xeon).", "Our DFT code, r²SCAN single point with density of states (12 atoms, 36 k-points, 288-point k-mesh for the density of states, spin-polarised): 96 s on 16 vCPUs (Intel Xeon).", "Our DFT code, r²SCAN+SOC single point with density of states (12 atoms, 36 k-points, 288-point k-mesh for the density of states): 3.7 min on 16 vCPUs (Intel Xeon).", "Together these used 4.0 vCPU-hours."]}}